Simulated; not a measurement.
{"formula": "In2TeS5", "space_group": "P1", "property": "Seebeck coefficient against doping and temperature", "of": {"carriers": "holes"}, "method": {"name": "Boltzmann equation at a constant relaxation time, on r²SCAN's bands with spin–orbit coupling and without rVV10", "program": "The DFT code and BoltzTraP2 26.3.1", "known_error": "In our only tests with gaps over 1 eV in r²SCAN, on three oxides and TiCoSb, whose gaps reach 2.2 eV, it fell short of all 14 measured coefficients, typically by a third."}, "notes": ["BoltzTraP2 interpolated the bands from 449 k-points that symmetry leaves distinct, and misses further points near the edges by about 1 meV.", "Each mass is that of one parabolic band with as many holes and the same conductivity or Seebeck coefficient.", "The values without an axis are for grains of all orientations side by side. In so low a symmetry the axes are the conductivity's principal ones, which are found anew at each doping and temperature.", "While one sign of carrier conducts, the coefficient depends on how the relaxation time changes with energy, and not on its length. The second set of values has scattering in proportion to the density of states, which in doped crystals missed measurements by more, nearly always falling short, and sometimes had the wrong sign.", "Doping only moves the Fermi level in the static crystal's bands, which is crude at 10²¹ per cm³. Phonon drag and polarons are left out, and whether the crystal can be so doped or so heated isn't calculated.", "The remaining notes are on the crystal's structure and ground state.", "The gap in r²SCAN+rVV10 is typically 20 to 30% too narrow, by our tests."], "caution": "Some of these results are doubtful; see the notes after them.", "structure": {"cell": {"a": 6.708, "b": 6.809, "c": 6.78, "alpha": 112.81, "beta": 98.18, "gamma": 120.93}, "sites": [["In", "1a", 0, 0, 0], ["In", "1a", 0.2799, 0.6276, 0.8817], ["Te", "1a", 0.0025, 0.5732, 0.2922], ["S", "1a", 0.2342, 0.4301, 0.4095], ["S", "1a", 0.239, 0.9212, 0.7754], ["S", "1a", 0.3258, 0.9517, 0.2963], ["S", "1a", 0.6328, 0.6148, 0.9713], ["S", "1a", 0.8805, 0.2384, 0.8499]], "relaxed_in": "r²SCAN+rVV10", "starting_structure": "a calculated one from the Alexandria database"}, "values": {"net_doping_per_cm3": [1e+18, 1e+19, 1e+20, 1e+21], "seebeck_coefficient_microvolt_per_K": {"300 K": [716, 517, 321, 132], "600 K": [773, 575, 376, 178], "900 K": [802, 604, 405, 206]}, "seebeck_coefficient_with_scattering_by_density_of_states_microvolt_per_K": {"300 K": [648, 450, 260, 103], "600 K": [742, 544, 347, 158], "900 K": [786, 587, 389, 195]}, "seebeck_coefficient_by_axis_microvolt_per_K": {"best conducting": {"300 K": [726, 528, 330, 136], "600 K": [775, 576, 378, 177], "900 K": [798, 600, 401, 201]}, "second": {"300 K": [711, 513, 317, 133], "600 K": [775, 577, 378, 181], "900 K": [805, 606, 408, 209]}, "third": {"300 K": [686, 488, 292, 109], "600 K": [759, 561, 364, 172], "900 K": [813, 614, 417, 225]}}, "conductivity_over_relaxation_time_1e18_per_ohm_m_s": {"300 K": [0.0097, 0.097, 0.97, 9.0], "600 K": [0.0078, 0.078, 0.77, 7.1], "900 K": [0.0063, 0.063, 0.62, 5.8]}, "conductivity_over_relaxation_time_by_axis_1e18_per_ohm_m_s": {"best conducting": {"300 K": [0.016, 0.16, 1.6, 16], "600 K": [0.014, 0.14, 1.3, 13], "900 K": [0.011, 0.11, 1.1, 10]}, "second": {"300 K": [0.0089, 0.089, 0.88, 8.0], "600 K": [0.007, 0.07, 0.7, 6.5], "900 K": [0.0058, 0.058, 0.57, 5.3]}, "third": {"300 K": [0.0042, 0.042, 0.4, 3.1], "600 K": [0.0028, 0.028, 0.27, 2.3], "900 K": [0.0022, 0.022, 0.22, 2.0]}}, "fermi_level_below_the_valence_band_top_eV": {"300 K": [-0.15, -0.09, -0.02, 0.05], "600 K": [-0.35, -0.23, -0.11, 0.02], "900 K": [-0.58, -0.4, -0.22, -0.03]}, "conductivity_mass_in_electron_masses": {"300 K": [2.9, 2.9, 2.9, 3.1], "600 K": [3.6, 3.6, 3.6, 3.9], "900 K": [4.5, 4.5, 4.5, 4.9]}, "seebeck_mass_in_electron_masses": {"300 K": [5.6, 5.6, 5.6, 5.1], "600 K": [4.4, 4.4, 4.3, 3.9], "900 K": [3.6, 3.6, 3.6, 3.4]}, "highest_power_factor_over_relaxation_time_1e10_W_per_m_K2_s": {"300 K": 17, "600 K": 23, "900 K": 25}, "doping_at_that_power_factor_per_cm3": {"300 K": 6e+20, "600 K": 9e+20, "900 K": 1e+21}, "seebeck_coefficient_at_that_power_factor_microvolt_per_K": {"300 K": 169, "600 K": 191, "900 K": 206}, "gap_of_these_bands_eV": 1.93}, "ground_state": {"method": "r²SCAN+rVV10", "program": "dft", "energy_above_hull_meV_per_atom": 114, "magnetic_order": "none"}, "notes_on_the_results": {"notes": ["The bands have a gap of 1.93 eV, against a gap of 2.02 eV without spin–orbit coupling.", "Within 0.3 eV of their top, the valence bands have maxima at a point near k = (0.13, −0.13, 0.18) (2 valleys, in one spin–orbit branch), at a point near k = (0.19, −0.24, 0.28) (2 valleys, in one spin–orbit branch, 0.03 eV lower), at a point near k = (0.07, −0.14, 0.11) (2 valleys, in one spin–orbit branch, 0.20 eV lower), at a point near k = (0.36, 0.03, 0.04) (2 valleys, in one spin–orbit branch, 0.20 eV lower) and further off at other points. Here k is in the reciprocal axes of the conventional cell. Valleys with a barrier of under 15 meV between them count as one. Where the coupling parts the spins, a valley that is named for a point may lie beside it.", "The highest power factor is sought among the dopings of 10¹⁷ to 10²¹ per cm³ that give the coefficient the carriers' own sign, and leave the Fermi level within 0.5 eV of the gap. At 900 K it is still rising at one of those limits."]}, "run_times": {"this_property": ["r²SCAN single point (8 atoms, 48 k-points): 9 s on 4 vCPUs (AMD EPYC).", "r²SCAN single point (8 atoms, 210 k-points): 10 s on 16 vCPUs (AMD EPYC).", "r²SCAN single point with band energies (8 atoms, 48 k-points, bands at 162 k-points): 10 s on 16 vCPUs (AMD EPYC).", "r²SCAN single point with band energies (8 atoms, 48 k-points, bands at 45 k-points): 15 s on 4 vCPUs (AMD EPYC).", "r²SCAN+SOC single point with band energies, 3 runs (8 atoms, 48 k-points): from 21 s (bands at 74 k-points) to 61 s (bands at 309 k-points) on 16 vCPUs (AMD EPYC), summing to 1.8 min.", "BoltzTraP2, band interpolation and Boltzmann transport (8 atoms, 16 bands, 449 irreducible k-points): 11 s on 4 vCPUs (AMD EPYC).", "BoltzTraP2, band interpolation and search for valleys (8 atoms, 16 bands, 449 irreducible k-points): 6 s on 4 vCPUs (AMD EPYC).", "Together these used 37 vCPU-minutes."]}}